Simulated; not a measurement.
{"formula": "LuPt2Si2", "space_group": "P4/nmm", "property": "electron–phonon coupling and superconductivity", "method": {"name": "An attempt at harmonic phonons and their coupling to the electrons by linear response in PBEsol, with spin–orbit coupling, and then at the isotropic Eliashberg equations, with an assumed μ* of 0.13, the conventional value (arXiv:cond-mat/9604124), which we take at the phonons' root mean square energy", "program": "dft"}, "notes": ["The second relaxation has no spin–orbit coupling.", "It's in PBEsol since we don't run r²SCAN's linear response with spin–orbit coupling."], "caution": "Some of these results are doubtful; see the notes after them.", "values": {"electron_phonon_coupling_lambda": null, "superconducting_temperature_K": null}, "structure": {"origin_choice": 2, "cell": {"a": 4.091, "c": 10}, "sites": [["Lu", "2c", 0.25, 0.25, 0.2489], ["Pt", "2a", 0.75, 0.25, 0], ["Pt", "2c", 0.25, 0.25, 0.6279], ["Si", "2b", 0.75, 0.25, 0.5], ["Si", "2c", 0.25, 0.25, 0.8632]], "relaxed_in": "r²SCAN", "starting_structure": "a calculated one from the Open Quantum Materials Database"}, "ground_state": {"method": "r²SCAN", "program": "dft", "energy_above_hull_meV_per_atom": 0, "magnetic_order": "none"}, "notes_on_the_results": {"notes": ["No value is given. Its phonons are real at the calculated wavevectors but come out imaginary between them, as they do in a crystal that is nearly unstable, or on a mesh that is too coarse. There were 2 runs, in which the phonons' mesh, the k-points and the Fermi surface's mesh stood for supercells of the following widths. At 11, 34 and 92 Å, some phonons came out imaginary between the calculated wavevectors, and λ was 0.70. At 15, 30 and 91 Å, some phonons came out imaginary between the calculated wavevectors, and λ was 0.88. No larger mesh was tried, by our limits on a calculation's memory and time.", "The run's numbers follow all the same. They may be far off.", "The DFT code relaxed the crystal again in PBEsol, where its volume is 1.3% smaller. Linear response gave its harmonic phonons and their coupling to the electrons, with spin–orbit coupling, on a mesh that stands for a supercell 15 Å wide. The electrons' smearing of 0.4 eV, with which the phonons were calculated, can hide a weak charge-density wave. For the sums over the Fermi surface, the phonons and their coupling were interpolated onto a much denser mesh.", "Coupling: λ = 0.88, with 0.53 states per eV per atom at PBEsol's Fermi level. The density of states is averaged over much less than 0.1 eV, and a mean over that range differs from it. The phonons that couple have a logarithmic mean of 7.6 meV and a root mean square of 16.2 meV, so λ⟨ω²⟩ = 231 meV². That product goes inversely as the mass of the atoms that move, so it weighs light atoms most, and compares the strength of scattering only between crystals of like masses. The highest phonon is 52.6 meV.", "Phonons under 8.1 meV give half of λ. By wavevector, the 33% of the zone that couples most strongly gives half. The three lowest of the 30 branches give 48%. By the atoms that move, Lu gives 0.19, Pt gives 0.55 and Si gives 0.15.", "Transition: the isotropic Eliashberg equations give 3.7 K with an assumed repulsion of μ* = 0.13 at the phonons' root mean square energy, 4.7 K with 0.10 and 2.9 K with 0.16. McMillan's formula gives 4.2 K, and Allen and Dynes's 4.4 K.", "The anisotropic equations, which let the gap vary over the Fermi surface as it can in a clean crystal, and follow the density of states away from the Fermi level, give 4.1 K. At a quarter of that temperature, the middle 90% of the states at the Fermi level have gaps of 0.49 to 0.92 meV, a spread of 69% of their mean.", "The coupling makes the electrons 1 + λ = 1.88 times as heavy, and with that their heat capacity over the temperature is γ = 11.66 mJ/(mol K²) per formula unit. The bands alone give a plasma energy of E = 4.3 eV and a Fermi speed of v = 0.47 × 10⁶ m/s, in the mean over directions. Without defects, the London penetration depth is then ħc√(1 + λ)/E = 63 nm. Mitrović's fit gives a superconducting gap of Δ = 0.593 meV for the isotropic transition, and so a coherence length of ħv/(πΔ(1 + λ)) = 87.8 nm.", "With an eighth of the points on the mesh for the Fermi surface, λ comes out 3% higher, and the transition 0.2 K higher. The full mesh's density of states is within 3% of the converged one. These numbers are from the run at 15, 30 and 91 Å. At q = (0, 0, 0.5), q = (0.5, 0, 0.5) and q = (0.5, 0.5, 0.5) in the reciprocal axes of the cell that is given, where a distortion would double the primitive cell, the phonons are merely interpolated, so an instability there could be missed. The usual correction of the interpolated phonons, from a finer mesh of k-points, couldn't be had, so they are interpolated plainly, which can put λ a fifth or more off."], "on_the_method": {"known_error": "In our tests on 11 heavy superconductors it gave 0.4 to 3.4 times the measured transition temperatures, and typically 0.8 times. Those runs had passed the checks that this one failed."}}, "run_times": {"this_property": ["PBEsol single point, 2 runs (10 atoms): 9 s (64 k-points) and 22 s (576 k-points) on 4 vCPUs (Intel Xeon).", "PBEsol relaxation (10 atoms, 256 k-points, 6 steps): 28 s on 4 vCPUs (Intel Xeon).", "PBEsol+SOC DFPT electron–phonon coupling with its ground state, Boltzmann resistivity and Eliashberg equations, 2 runs (10 atoms): 2.7 h (128 k-points, 16-point q-mesh, 3,456-point fine k- and q-mesh) and 2.7 h (216 k-points, 8-point q-mesh, 4,096-point fine k- and q-mesh) on 60 vCPUs (Intel Xeon).", "Together these used 323 vCPU-hours."]}}